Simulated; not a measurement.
{"formula": "LaZn3As3", "space_group": "Ama2", "property": "refractive index and optical absorption", "method": {"name": "r²SCAN by independent particles, moved to HSE06's gap, without excitons, local fields, phonons or spin–orbit coupling", "program": "dft", "known_error": "In our tests on 54 crystals with direct gaps over 1.2 eV, it missed the refractive index measured below the gap by 3% on average, while Abbe numbers were about a quarter too high, and absorption near the edge was often only half the measured."}, "notes": ["r²SCAN misplaces the f levels of La, so the transitions from or to them are unreliable."], "caution": "Some of these results are doubtful; see the notes after them.", "values": {"refractive_index_at_long_wavelengths": 3.51, "electronic_permittivity": 12.3, "refractive_index_at_589_nm": 4.55, "refractive_index_at_589_nm_by_polarisation": {"along a": 4.76, "along b": 4.34, "along c": 4.55}, "birefringence_at_long_wavelengths": 0.03, "birefringence_at_589_nm": 0.424, "abbe_number": null, "onset_of_direct_absorption_at_1_per_μm_eV": 1.52, "onset_above_band_gap_eV": 0.83, "onset_of_direct_absorption_at_10_per_μm_eV": 2.08, "direct_absorption_at_589_nm_per_μm": 11, "efficiency_of_an_ideal_solar_cell_0.5_μm_thick_by_direct_absorption_percent": 10.1}, "structure": {"cell": {"a": 20.613, "b": 7.264, "c": 4.179}, "sites": [["La", "4a", 0, 0, 0], ["Zn", "4b", 0.25, 0.1959, 0.4118], ["Zn", "8c", 0.1315, 0.3316, 0.0067], ["As", "4b", 0.25, 0.365, 0.9059], ["As", "8c", 0.0897, 0.1659, 0.5033]], "relaxed_in": "r²SCAN", "starting_structure": "a guess, made by putting other elements into another crystal's structure, and relaxing or resizing it with learned potentials"}, "ground_state": {"method": "r²SCAN", "program": "dft", "energy_above_hull_meV_per_atom": 9, "magnetic_order": "none"}, "notes_on_the_results": {"notes": ["Every transition is moved up by 0.40 eV, which makes the least direct gap 1.41 eV, as in HSE06. The band gap in HSE06 is 0.69 eV, and without phonons nothing is absorbed between the two.", "The transition across r²SCAN's least direct gap, at Γ, is weak: its Kane energy 2|p|²/m is 0.57 eV, as a mean over polarisations (0.00 along a, 1.4 along b and 0.31 along c). That is summed over the 2 transitions within about 0.03 eV of the lowest. The first transition at that point whose mean Kane energy is 1 eV or more lies 0.09 eV higher.", "Some polarisation reaches 1 per μm at 1.47 eV, and at 1.87 eV all of them do, a spread of 0.41 eV. By axis, it is first reached at 1.87 eV along a, 1.47 eV along b and 1.51 eV along c. In between, the strongest absorption falls back to 1.8 per μm, at 1.59 eV.", "Up to 8 eV, the mean ε₂, smoothed by 0.1 eV, has peaks of 20 at 3.1 eV and 16 at 4.6 eV.", "Light of 589 nm lies above the direct gap, so the index there is the real part of a complex one, which we haven't tested and which can change fast with the wavelength. The mean index rises by 0.1261 from 656 to 486 nm, for an Abbe number of 28.2, which doesn't count, since the crystal absorbs at or near those wavelengths.", "Sunlight (AM1.5G) offers 60.9 mA/cm² above the band gap of 0.69 eV, of which a film 500 nm thick on a mirror, with no reflection at its front, absorbs 27.8 by direct transitions. With only the radiative loss of a perfect absorber with that gap, a film's efficiency would be 10.1%. With so indirect a gap a real film also absorbs with a phonon's help, as silicon does, and could be far more efficient.", "The onsets share the error of HSE06's gap. In our tests on 27 semiconductors to which it gave under 1 eV, HSE06 missed the measured gap by 0.2 eV on average.", "The remaining notes are on the crystal's structure and ground state.", "The crystal lies 9 meV per atom above another structure of this formula, one built by analogy with a form of PuZn₃As₃, in space group R-3.", "In r²SCAN, a gap as narrow as this crystal's is often half the real one, or less."]}, "run_times": {"this_property": ["HSE06 single point with band energies (14 atoms, 60 k-points, bands at 3 k-points): 29 s on 16 vCPUs (AMD EPYC).", "r²SCAN single point with independent-particle optics (14 atoms, 120 k-points, 60-point k-mesh for the optics, 175 bands, k·p interpolation between the k-points): 3.3 min on 4 vCPUs (Intel Xeon).", "r²SCAN single point with independent-particle optics (14 atoms, 120 k-points, 1 k-point for the optics, 45 empty bands): 2.2 min on 4 vCPUs (Intel Xeon).", "Together these used 30 vCPU-minutes."]}}